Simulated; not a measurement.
{"formula": "NaBe4SbO7", "space_group": "P6_3mc", "property": "surface energy and band edges", "of": {"face": "(1 0 -1 0)", "terminations": ["Be2O2, with Be2O4 at 0.77 Å beneath it as cut", "NaBeSbO, with 4 O at 0.80 Å beneath it as cut"]}, "method": {"name": "r²SCAN on a slab", "program": "dft"}, "notes": ["The cut breaks 12.5 Na–O (2.71 to 2.72 Å), 8.3 Be–O (1.63 to 1.65 Å) and 6.2 Sb–O (1.98 Å) bonds per nm², for the two new faces together.", "The slab's two sides differ, so its energy and stress are their means, and any pair of numbers is in the order of the terminations.", "The slab is bare and stoichiometric. A learned potential (PET-OMat) chose its cut.", "The values leave out spin–orbit coupling.", "The remaining notes are on the crystal's structure and ground state.", "The gap in r²SCAN is typically 20 to 30% too narrow, by our tests."], "caution": "Some of these results are doubtful; see the notes after them.", "structure": {"cell": {"a": 5.434, "c": 8.86}, "sites": [["Na", "2b", "1/3", "2/3", 0], ["Be", "2a", 0, 0, 0.0646], ["Be", "6c", 0.1657, 0.8343, 0.3125], ["Sb", "2b", "1/3", "2/3", 0.6254], ["O", "2a", 0, 0, 0.2504], ["O", "6c", 0.1614, 0.8386, 0.4972], ["O", "6c", 0.4954, 0.5046, 0.2544]], "relaxed_in": "r²SCAN", "starting_structure": "a measured one from the Crystallography Open Database", "slab": {"atoms": 130, "thickness_A": 23.5, "surface_cell": {"a": 5.43, "b": 8.86, "gamma": 90.0}}}, "values": {"mean_surface_energy_J_per_m2": null, "ionisation_energy_eV": null, "electron_affinity_eV": null}, "ground_state": {"method": "r²SCAN", "program": "dft", "energy_above_hull_meV_per_atom": 0, "magnetic_order": "none"}, "notes_on_the_results": {"notes": ["As cut, the slab has an electric field inside, from a polar cut or from charge that passes between its sides, and it wasn't relaxed. Another termination of this face needn't have one. Such a field tilts a slab's levels, and makes its energy depend on its thickness. So its figures are unreliable, and none is given as a value."], "on_the_method": {"known_error": "None applies, since it gives no value."}}, "run_times": {"this_property": ["The learned potential PET-OMat, first guess at the structure, which DFT may not use (26 atoms): 10 s on 4 vCPUs (AMD EPYC).", "The learned potential PET-OMat, screening and relaxations of candidate slabs, 4 runs: from 3.2 min (at most 128 atoms, 1 face) to 9.4 min (at most 200 atoms, 6 faces) on 16 vCPUs (AMD EPYC), summing to 26 min.", "r²SCAN relaxation in a fixed cell, 7 runs (cell with vacuum): from 15 s (52 atoms, 9 k-points, 5 steps) to 64 s (156 atoms, 4 k-points, 7 steps) on 16 vCPUs (AMD EPYC), summing to 4.4 min.", "r²SCAN single point, 14 runs: from 15 s (26 atoms, 800 k-points) to 3.6 min (130 atoms, 70 k-points, cell with vacuum) on 16 vCPUs (AMD EPYC), summing to 11 min.", "r²SCAN single point, 4 runs: from 10 s (26 atoms, 48 k-points) to 27 s (52 atoms, 16 k-points, cell with vacuum) on 4 vCPUs (AMD EPYC), summing to 71 s.", "r²SCAN single point with band energies, 2 runs (cell with vacuum): 2.1 min (156 atoms, 9 k-points, bands at 14 k-points) and 2.2 min (130 atoms, 12 k-points, bands at 22 k-points) on 16 vCPUs (AMD EPYC).", "r²SCAN single point with band energies (26 atoms, 48 k-points, bands at 1 k-point): 11 s on 4 vCPUs (AMD EPYC).", "HSE06 single point, 4 runs: from 19 s (26 atoms, 48 k-points) to 2.0 min (104 atoms, 4 k-points, cell with vacuum) on 16 vCPUs (AMD EPYC), summing to 5.2 min.", "Together these used 14 vCPU-hours.", "These runs were for 4 cuts of its faces together."]}}